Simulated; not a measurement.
{"formula": "Co3Pt2", "space_group": "Fdd2", "property": "orbital make-up of the electronic states", "method": {"name": "r²SCAN, with Löwdin's projections of the states", "program": "our DFT code", "known_error": "In our tests on 61 crystals, our DFT code and VASP agreed within 0.05 eV on a centre and 1 point on a share nine times in ten, but another choice of orbitals often changes a share by 10 to 60% of itself, and typically moves a centre by 0.1 eV, or by 0.3 for an early metal's d and 0.7 for a metal's p."}, "notes": ["Our DFT code projects the states on free atoms' orbitals, made orthogonal by Löwdin's method, and our own script averages over energy, so counts and shares are approximate.", "A shell's centre is the mean energy of the middle 80% of its filled states, over all its element's atoms, and its marks are the means around their 10% and 90% points. Its count includes its share of the bonds, so a formally empty shell has one too.", "Energies are from the Fermi level, and states are counted down to −12 eV. A shell may have gaps between its marks, so its centre is a mean and needn't be a level. Weight in a distant band can pull a mark far out, and the centre too.", "Densities of states are of both spins, and are converged to about 5%, except beside narrow peaks and in dips. Those at the Fermi level are averaged over about 0.1 eV, so beside a steep edge they take in its tail.", "The rest of the states lies in shells that aren't named, such as most elements' outer s, or in no orbital, as between the atoms. Most metals' empty p shells aren't projected on, so their neighbours' counts and shares take in part of that weight.", "These states are calculated without spin–orbit coupling, which would split Pt 5d.", "The remaining notes are on the crystal's structure and ground state.", "r²SCAN puts the magnetic metals Cr, Fe and Co too low in energy beside many of their compounds, so one that has been made can seem unstable, most of all where that element is among its competing phases.", "r²SCAN can give a metal moments that are too large, or that the real one lacks, and can choose the wrong order."], "structure": {"cell": {"a": 8.748, "b": 12.684, "c": 4.676}, "sites": [["Co", "8a", 0, 0, 0], ["Co", "16b", 0.0478, 0.1057, 0.4088], ["Pt", "16b", 0.0419, 0.1983, 0.8968]], "relaxed_in": "r²SCAN", "starting_structure": "a calculated one from the Alexandria database"}, "values": {"filled_shells": {"Co 3d": {"electrons_per_atom": 7.7, "centre_eV": -2.98, "lower_mark_eV": -5.4, "upper_mark_eV": -0.9}, "Pt 5d": {"electrons_per_atom": 9.1, "centre_eV": -3.88, "lower_mark_eV": -6.1, "upper_mark_eV": -1.4}}, "states_at_the_fermi_level_per_eV_per_atom": 0.78, "mean_states_per_eV_per_atom_in_ranges_from_the_fermi_level": {"−1.5 to 0 eV": 1.0, "−0.3 to 0 eV": 0.66, "0 to 0.3 eV": 0.89, "0 to 1.5 eV": 1.04}, "shares_at_the_fermi_level_percent": {"Co 3d": 72, "Pt 5d": 15, "the rest": 12}, "states_at_the_fermi_level_per_eV_per_atom_of_its_element": {"Co 3d": 0.94, "Pt 5d": 0.3}}, "ground_state": {"method": "r²SCAN", "program": "our DFT code", "energy_above_hull_meV_per_atom": 98, "magnetic_order": "ferromagnetic"}, "notes_on_the_results": {"notes": ["Within 1.5 eV of the Fermi level the density of states, per eV and atom and averaged over about 0.1 eV, is highest (1.79) at +0.85 eV. It stays above half of that from +0.12 to +1.08 eV. Within 1.5 eV of the Fermi level it is lowest (0.38) at +1.45 eV."]}, "run_times": {"this_property": ["Our DFT code, r²SCAN single point with density of states (10 atoms, 9×9×9 k-mesh, 17×17×17 k-mesh for the density of states, spin-polarised): 4.1 min on 16 vCPUs (AMD EPYC)."]}}